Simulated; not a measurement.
{"formula": "Ba2YbInSe5", "space_group": "Cmc2_1", "property": "relaxed structure and formation energy", "method": {"name": "r²SCAN+rVV10", "program": "dft", "known_error": "On compounds with a large volume per atom in our tests, it missed measured formation enthalpies by 0.06 eV per atom and volumes by 1.7% on average. Its competing phases and elements may have used any of our builds. Put on one zero, their energies agreed within 0.13 meV per atom in nine of ten, but about one magnetic run in fifty ended in another state."}, "notes": ["A learned potential took the relaxation's first steps, and DFT finished it. No distortion of lower symmetry was looked for, except any that an order of spins or orbitals brings, so the crystal may be unstable against one.", "The values with spin–orbit coupling rest on a further run, with no atom moved and the spins started along c. All the others leave it out.", "The hull is built from a list of measured and predicted phases of these elements, in the same method. Most of those were relaxed by a learned potential and then loosely by DFT, which in a few left the potential's cell as it was.", "A label such as Ba1 counts that element's sites, in the structure's order.", "The formation energy is relative to bcc Ba, fcc Yb, fcc In and trigonal Se.", "Our list of phases has no other structure of this formula, so none was compared.", "r²SCAN binds trivalent Yb too weakly, by about 0.6 eV for each Yb atom beyond its usual error, and divalent YbCl₂ by 0.4, in our tests against measurement. It also puts Yb's filled 4f levels too high, which narrows the gap of a compound of divalent Yb or closes it.", "r²SCAN+rVV10 can give a metal moments that are too large, or that the real one lacks, and can choose the wrong order."], "caution": "Some of these results are doubtful; see the notes after them.", "structure": {"cell": {"a": 4.28, "b": 18.653, "c": 13.274}, "sites": [["Ba", "4a", 0, 0.1189, 0], ["Ba", "4a", 0, 0.1323, 0.3679], ["Yb", "4a", 0, 0.2095, 0.6649], ["In", "4a", 0, 0.4473, 0.2442], ["Se", "4a", 0, 0.0506, 0.6306], ["Se", "4a", 0, 0.2935, 0.0262], ["Se", "4a", 0, 0.3113, 0.3117], ["Se", "4a", 0, 0.3569, 0.6812], ["Se", "4a", 0, 0.4959, 0.9167]], "relaxed_in": "r²SCAN+rVV10", "before_relaxation": {"source": "a calculated one from the Materials Project", "space_group": "Cmc2_1", "cell": {"a": 4.368, "b": 19.018, "c": 13.426}, "sites": [["Ba", "4a", 0, 0.1176, 0], ["Ba", "4a", 0, 0.1336, 0.3687], ["Yb", "4a", 0, 0.208, 0.6673], ["In", "4a", 0, 0.4455, 0.2441], ["Se", "4a", 0, 0.05, 0.63], ["Se", "4a", 0, 0.2919, 0.0217], ["Se", "4a", 0, 0.3126, 0.3151], ["Se", "4a", 0, 0.3596, 0.6808], ["Se", "4a", 0, 0.4954, 0.9154]]}}, "values": {"formation_energy_eV_per_atom": -1.839, "energy_above_hull_meV_per_atom": 0, "cohesive_energy_eV_per_atom": 4.38, "band_gap_eV": 0.0, "states_at_fermi_level_per_eV_per_atom": 0.17, "unenhanced_sommerfeld_coefficient_mJ_per_K2_per_mol_of_atoms": 0.4, "density_g_per_cm3": 6.0, "volume_Å3_per_atom": 29.44, "magnetic_order": "antiferromagnetic", "kind_of_order_is_decided_in_this_method": true, "net_moment_μB_per_formula_unit": 0.0, "formation_energy_with_spin_orbit_eV_per_atom": -1.844, "band_gap_with_spin_orbit_eV": 0.0, "states_at_fermi_level_with_spin_orbit_per_eV_per_atom": 0.52, "dimensions_of_bonding": 3, "is_polar": true, "nearest_neighbours_Å": {"In–Se": 2.52, "Yb–Se": 2.76, "Ba–Se": 3.25}, "neighbours": {"Ba1 and Ba2": "8 Se at 3.25 to 3.80 Å", "Yb": "6 Se at 2.76 to 3.00 Å [YbSe₆ octahedron, angles 83 to 99°]", "In": "4 Se (1 at 2.52, 2 at 2.62 and 1 at 2.69 Å) [InSe₄, with angles of 95, 102, 110 and 121°]", "Se1": "2 In at 2.62 Å (110° apart), 1 Yb at 3.00 Å and 2 Ba at 3.61 and 3.80 Å", "Se2": "2 Yb at 2.82 Å (99° apart) and 3 Ba (1 at 3.28 and 2 at 3.30 Å)", "Se3": "1 In at 2.69 Å, 2 Yb at 2.92 Å and 3 Ba (1 at 3.42 and 2 at 3.54 Å)", "Se4": "1 Yb at 2.76 Å and 4 Ba (2 at 3.25 and 2 at 3.28 Å)", "Se5": "1 In at 2.52 Å and 4 Ba (2 at 3.27 and 2 at 3.33 Å)"}, "shortest_distances_of_other_pairs_Å": {"Yb–In": 3.77}, "lowest_mixture_of_other_formulas": [{"formula": "Ba2In2Se5", "space_group": "Pbca", "share_of_atoms": 0.5, "formation_energy_eV_per_atom": -1.519, "structure_is_from": "the Materials Project"}, {"formula": "Yb3Se4", "space_group": "C2/m", "share_of_atoms": 0.259, "formation_energy_eV_per_atom": -2.077, "structure_is_by_analogy": true}, {"formula": "BaSe", "space_group": "Fm-3m", "share_of_atoms": 0.204, "formation_energy_eV_per_atom": -2.395, "structure_is_from": "the Materials Project"}, {"formula": "BaSe3", "space_group": "P-42_1m", "share_of_atoms": 0.037, "formation_energy_eV_per_atom": -1.266, "structure_is_from": "the Materials Project"}], "energy_above_that_mixture_meV_per_atom": -6}, "notes_on_the_results": {"notes": ["The states at the Fermi level are averaged over about 0.1 eV. Its bands overlap so little that this average may be what gives it most of them, so they and the Sommerfeld coefficient are only rough.", "Through its 8 Se, Ba1 shares faces with 3 Ba, edges with 3 Ba, 3 Yb and 2 In, and corners with 4 Ba, 3 Yb and 2 In. Through its 8 Se, Ba2 shares faces with 3 Ba and 1 Yb, edges with 3 Ba and 2 Yb, and corners with 4 Ba, 2 Yb and 5 In. Through its 6 Se, Yb shares a face with 1 Ba, edges with 5 Ba, 2 Yb and 2 In, and corners with 5 Ba. Through its 4 Se, In shares edges with 2 Ba and 2 Yb, and corners with 7 Ba and 2 In (In–Se–In 110°).", "The relaxed crystal is itself among the listed phases, one from the Materials Project, and the Materials Project or the COD lists a sample in its space group.", "Any gap is under 0.05 eV, as the valence and conduction bands touch or nearly do. They are at most 0.04 eV apart.", "With spin–orbit coupling any gap is at most 0.01 eV. Spin–orbit coupling's change in the states at the Fermi level is so large that it may come from a sharp peak in the density of states, and is then unreliable.", "With an open 4f shell on Yb, the crystal may really have a gap: in our tests r²SCAN left none in NaYbS₂, to which HSE06 gave 2.2 eV."]}, "run_times": {"relaxation_and_ground_state": ["r²SCAN+rVV10 single point (18 atoms, 20 k-points, spin-polarised): 76 s on 4 vCPUs (AMD EPYC).", "r²SCAN+rVV10 single point, 12 runs: from 14 s (18 atoms, 80 k-points, light settings) to 3.0 min (36 atoms, 96 k-points, spin-polarised) on 16 vCPUs (AMD EPYC), summing to 12 min.", "r²SCAN+rVV10 relaxation (18 atoms, 80 k-points, spin-polarised, 8 steps): 1.7 min on 16 vCPUs (AMD EPYC).", "r²SCAN+rVV10 single point with band energies, 2 runs (36 atoms, 96 k-points, spin-polarised): 3.6 min (bands at 21 k-points) and 7.4 min (bands at 108 k-points) on 16 vCPUs (AMD EPYC).", "r²SCAN+rVV10 single point with density of states (36 atoms, 20 k-points, 160-point k-mesh for the density of states, spin-polarised): 9.8 min on 16 vCPUs (AMD EPYC).", "r²SCAN+rVV10+SOC single point with density of states (36 atoms, 20 k-points, 160-point k-mesh for the density of states): 1.8 h on 16 vCPUs (AMD EPYC).", "r²SCAN+rVV10+SOC single point with band energies (36 atoms, 20 k-points, bands at 12 k-points): 3.9 min on 16 vCPUs (AMD EPYC).", "Together these used 39 vCPU-hours."]}}